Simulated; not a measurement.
{"formula": "WRh9Ga2", "space_group": "P4/mmm", "property": "electric field gradients and quadrupole couplings", "method": {"name": "r²SCAN", "program": "dft", "known_error": "In our tests on 74 crystals, 83 quadrupole couplings of various elements lay typically 10% from the measured ones, and within 25% four times in five, though small ones can be far off."}, "notes": ["The gradients are for atoms at rest. Vzz is the tensor's principal value of largest size. A coupling is the size of eQVzz/h, for the isotope's tabulated quadrupole moment Q (Stone, IAEA, INDC(NDS)-0833, 2021). A site's number counts its element's sites in the structure's order.", "Spin–orbit coupling is left out, which can move the gradients at and beside W. In our tests it moved some heavy elements' by next to nothing, and Bi's in Bi₂Se₃ by over half.", "We haven't compared a gradient at W with measurement, so the known error doesn't cover it."], "caution": "Some of these results are doubtful; see the notes after them.", "structure": {"cell": {"a": 3.821, "c": 11.434}, "sites": [["W", "1a", 0, 0, 0], ["Rh", "1c", 0.5, 0.5, 0], ["Rh", "2e", 0, 0.5, 0.5], ["Rh", "2h", 0.5, 0.5, 0.3312], ["Rh", "4i", 0, 0.5, 0.1635], ["Ga", "2g", 0, 0, 0.3386]], "relaxed_in": "r²SCAN", "starting_structure": "a calculated one, made by putting other elements into a structure from the Materials Project or the Crystallography Open Database and relaxing it with the learned potential PET-OMat"}, "values": {"sites": {"W": {"Vzz_1e21_V_per_m2": -1.07, "asymmetry": 0.0}, "Rh1": {"Vzz_1e21_V_per_m2": -4.08, "asymmetry": 0.0}, "Rh2": {"Vzz_1e21_V_per_m2": 1.02, "asymmetry": 0.2}, "Rh3": {"Vzz_1e21_V_per_m2": -2.75, "asymmetry": 0.0}, "Rh4": {"Vzz_1e21_V_per_m2": -3.57, "asymmetry": 0.36}, "Ga": {"Vzz_1e21_V_per_m2": 0.57, "asymmetry": 0.0, "Vzz_axis": "along c", "isotope": "69Ga", "quadrupole_coupling_size_MHz": 2.36, "highest_NQR_line_MHz": 1.18}}}, "ground_state": {"method": "r²SCAN", "program": "dft", "energy_above_hull_meV_per_atom": 39, "magnetic_order": "none"}, "notes_on_the_results": {"notes": ["By Löwdin's projections, Ga's p orbital along the axis of Vzz holds 0.77 electrons, and the two across it 0.76 each on average. These counts move charge from anions to cations, so they compare only between sites with like neighbours, and to about 0.03 electron. In our tests an imbalance of under 0.2 electron followed the gradient poorly.", "At W, Rh1, Rh2, Rh3 and Rh4, a coarser mesh of k-points may change the gradient by up to a quarter, or by 0.04 × 10²¹ V/m² where it is small."]}, "run_times": {"this_property": ["r²SCAN single point with electric field gradients (12 atoms, 1,152 k-points): 16 s on 16 vCPUs (AMD EPYC).", "r²SCAN single point with electric field gradients (12 atoms, 486 k-points): 27 s on 4 vCPUs (AMD EPYC).", "r²SCAN single point (12 atoms, 486 k-points): 31 s on 4 vCPUs (AMD EPYC).", "Together these used 8.1 vCPU-minutes."]}}